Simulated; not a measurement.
{"formula": "Cu3AsO4", "space_group": "I-42m", "property": "band gap", "method": {"name": "HSE06, without phonons or spin–orbit coupling, but for the values that name the coupling", "program": "dft", "known_error": "In our tests on 80 compounds of Cu or Ag, HSE06 missed the measured gap by 0.35 eV on average, and was usually too narrow."}, "notes": ["HSE06's band edges were sought on its k-mesh, at points where the ground state's bands lie at or near their edges, and where its own levels pointed to a narrower gap. So a place that symmetry doesn't fix is usually taken from those bands, and is only rough.", "The change that spin–orbit coupling makes to the gap is from HSE06 made self-consistent with it.", "Coordinates of k are in the reciprocal axes of the conventional cell.", "The remaining notes are on the crystal's structure and ground state.", "r²SCAN binds monovalent Cu in oxides too weakly against divalent Cu and the metal, by about 0.1 eV for each Cu atom in our test against measurement. So it makes Cu₂O unstable against CuO and Cu, though the real one is stable.", "r²SCAN puts Cu's and Ag's filled d levels too high, so such a compound's gap is typically 0.8 to 1.5 eV too narrow, and can close."], "values": {"band_gap_eV": 0.43, "gap_type": "indirect", "valence_top_at": "near k = (0.57, 0, 0)", "conduction_bottom_at": "Γ", "least_direct_gap_eV": 0.56, "least_direct_gap_at": "Γ", "band_gap_with_spin_orbit_eV": 0.4, "least_direct_gap_with_spin_orbit_eV": 0.49}, "structure": {"cell": {"a": 4.576, "c": 9.147}, "sites": [["Cu", "2a", 0, 0, 0], ["Cu", "4d", 0, 0.5, 0.25], ["As", "2b", 0, 0, 0.5], ["O", "8i", 0.2169, 0.2169, 0.3911]], "relaxed_in": "r²SCAN", "starting_structure": "a calculated one from the Open Quantum Materials Database"}, "ground_state": {"method": "r²SCAN", "program": "dft", "energy_above_hull_meV_per_atom": 157, "band_gap_eV": 0.0, "magnetic_order": "none"}, "run_times": {"this_property": ["HSE06 single point with band energies, 2 runs (8 atoms, 147 k-points): 19 s (bands at 2 k-points) and 26 s (bands at 3 k-points) on 16 vCPUs (AMD EPYC).", "HSE06 single point (8 atoms, 147 k-points): 12 min on 16 vCPUs (AMD EPYC).", "r²SCAN+SOC single point with band energies (8 atoms, 245 k-points, with a search for the band edges over many further k-points): 13 s on 16 vCPUs (AMD EPYC).", "HSE06+SOC single point with band energies, 2 runs (8 atoms, 147 k-points): 3.1 min (bands at 3 k-points) and 3.2 min (bands at 1 k-point) on 16 vCPUs (AMD EPYC).", "Together these used 5.2 vCPU-hours."]}}